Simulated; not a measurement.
{"formula": "Co2MnSi", "space_group": "Fm-3m", "property": "lattice thermal conductivity", "of": {"temperature_K": 600}, "method": {"name": "the phonons' Boltzmann equation with three-phonon, four-phonon and isotope scattering but none by electrons or spins, and wave-like tunnelling between branches, on forces from r²SCAN", "program": "The DFT code, phono3py 4.13 and FourPhonon 1.3, with our own scripts for the force constants", "known_error": "In our test on six metals, against the lattice's part in published calculations that have the electrons' scattering, three came within 15% and three were about 2 to 4 times too high, and four carbides and nitrides that we checked for their high values were 4 to 9 times too high."}, "notes": ["The crystal is taken as perfectly ordered, and any mixing of its elements on one kind of site, as in a solid solution, would usually lower the conductivity, and greatly if their masses differ widely.", "The conductivity is a mean over directions, for the perfect lattice as it is at 0 K, whether or not that survives to this temperature.", "The force constants were fitted to the forces in 72 randomly displaced supercells, without the long-range forces of Born charges, which need a gap.", "The forces are those of its ferromagnetic order at 0 K. Heat that the spins carry is left out, and so is their scattering of phonons.", "In r²SCAN the crystal has no gap, or one of under 0.1 eV. Heat that electrons carry, which is most of a good metal's, is left out, and so is their scattering of phonons. In our test, InAs, InSb and black phosphorus, whose calculated gaps are under 0.1 eV, came within 13% of their measured conductivities. Cu, TiC and θ-TaN came within 15% of the lattice's part in published calculations that have that scattering, but W was 4 times as high. Al was about 2 to 3.5 times as high as published even without it.", "The strongest bonds set the cubic forces' share, which says little of a loosely held atom.", "The carriers' medians are weighted by the heat that each mode carries, and that of the free path needn't be the product of the other two. These medians follow whichever modes still carry the heat, so more scattering can raise them.", "Branches are counted from the lowest at each wavevector.", "The phonons' mesh has 3,375 wavevectors, and a listed mode's share of the heat is that of all its equivalent wavevectors together. The modes nearest Γ also stand for the longer waves that the mesh misses, so their shares, and those of the lowest frequencies, depend on the mesh.", "Tunnelling between branches is in the conductivity, and is left out of the shares of the heat and of the medians. Tunnelling isn't calculated again for any figure in grains, with one isotope or without four-phonon scattering.", "The grains' walls are taken to scatter every phonon.", "The heat capacity and the diffusivity too are the vibrations' alone.", "The supercells' electrons are smeared by 0.2 eV, which weakens any anomaly that comes from the Fermi surface.", "Wavevectors q are in the reciprocal axes of the conventional cell.", "The remaining notes are on the crystal's structure and ground state.", "r²SCAN can give a metal moments that are too large, or that the real one lacks, and can choose the wrong order."], "structure": {"cell": {"a": 5.584}, "sites": [["Co", "8c", 0.25, 0.25, 0.25], ["Mn", "4a", 0, 0, 0], ["Si", "4b", 0.5, 0.5, 0.5]], "relaxed_in": "r²SCAN", "starting_structure": "a calculated one from the Materials Project"}, "values": {"conductivity_W_per_m_K": 14, "isotopically_pure_conductivity_W_per_m_K": 14, "conductivity_in_100_nm_grains_W_per_m_K": 12, "lattice_thermal_diffusivity_mm2_per_s": 3.9, "isochoric_heat_capacity_MJ_per_m3_K": 3.68, "heat_carriers": {"median_free_path_nm": 12, "median_speed_km_per_s": 3.3, "median_lifetime_ps": 4.4, "percent_of_heat_capacity_that_carries_half_the_heat": 5.8}, "frequency_below_which_heat_is_carried_cm-1": {"50%": 156, "90%": 280}, "percent_of_heat_by_frequency_cm-1": {"0 to 50": 6, "50 to 100": 19, "100 to 150": 21, "150 to 200": 22, "200 to 250": 16, "250 to 300": 12, "over 300": 4}, "percent_of_heat_by_branch": {"1": 26, "2": 19, "3": 26, "4": 4, "5": 6, "6": 4, "7 to 12": 14}, "modes_that_carry_the_most_heat": [{"branch": 3, "at": "q = (2/15, 0, 0)", "equivalent_wavevectors": 6, "frequency_cm-1": 54, "speed_km_per_s": 6.6, "lifetime_ps": 34, "percent_of_heat": 3.0}, {"branch": 3, "at": "q = (1/15, 1/15, 1/15)", "equivalent_wavevectors": 8, "frequency_cm-1": 53, "speed_km_per_s": 7.5, "lifetime_ps": 15, "percent_of_heat": 2.4}, {"branch": 3, "at": "q = (1/5, 1/15, 1/15)", "equivalent_wavevectors": 24, "frequency_cm-1": 93, "speed_km_per_s": 6.7, "lifetime_ps": 6.3, "percent_of_heat": 1.8}, {"branch": 2, "at": "q = (1/15, 1/15, 1/15)", "equivalent_wavevectors": 8, "frequency_cm-1": 27, "speed_km_per_s": 3.8, "lifetime_ps": 38, "percent_of_heat": 1.6}, {"branch": 1, "at": "q = (1/15, 1/15, 1/15)", "equivalent_wavevectors": 8, "frequency_cm-1": 27, "speed_km_per_s": 3.8, "lifetime_ps": 38, "percent_of_heat": 1.6}, {"branch": 3, "at": "q = (1/3, 1/5, 1/15)", "equivalent_wavevectors": 48, "frequency_cm-1": 156, "speed_km_per_s": 5.2, "lifetime_ps": 5.2, "percent_of_heat": 1.6}, {"branch": 1, "at": "q = (2/15, 2/15, 0)", "equivalent_wavevectors": 12, "frequency_cm-1": 38, "speed_km_per_s": 3.3, "lifetime_ps": 34, "percent_of_heat": 1.2}, {"branch": 1, "at": "q = (1/5, 1/15, 1/15)", "equivalent_wavevectors": 24, "frequency_cm-1": 53, "speed_km_per_s": 4.3, "lifetime_ps": 11, "percent_of_heat": 1.2}], "heat_capacity_weighted_anharmonic_linewidth_percent_of_frequency": 0.83, "cubic_forces_at_classical_thermal_displacements_percent_of_harmonic": 18, "four_phonon_percent_of_heat_carrying_phonons_scattering": 15, "tunnelling_percent_of_conductivity": 2}, "ground_state": {"method": "r²SCAN", "program": "dft", "energy_above_hull_meV_per_atom": 0, "magnetic_order": "ferromagnetic"}, "notes_on_the_results": {"notes": ["The conductivity would be 25% higher without four-phonon scattering, and 3% lower in the relaxation-time approximation.", "Our own correction for the longest sound waves, which phono3py's mesh samples poorly, gives 5% of the conductivity.", "A separate calculation of its harmonic spectrum, by frozen waves, found no imaginary mode at its own wavevectors."]}, "run_times": {"this_property": ["Drawing of randomly displaced supercells: 1 s on 4 vCPUs (AMD EPYC).", "r²SCAN single point, 76 runs (spin-polarised): from 25 s (16 atoms, 112 k-points) to 6.5 min (32 atoms, 120 k-points) on 16 vCPUs, summing to 2.0 h.", "phono3py and FourPhonon, phonon Boltzmann transport with three-phonon scattering and randomly sampled four-phonon processes, after a fit of force constants to given forces (4 atoms, 3,375 three-phonon q-points): 81 s on 16 vCPUs (AMD EPYC).", "Together these used 33 vCPU-hours."]}}